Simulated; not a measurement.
{"formula": "Ni2Pd5Cu", "space_group": "I4/mmm", "property": "electric field gradients and quadrupole couplings", "method": {"name": "r²SCAN", "program": "dft", "known_error": "In our tests on 74 crystals, none a known magnet or with a U, 83 quadrupole couplings lay typically 10% from the measured ones, but small ones can be far off, and in four salts with nearly degenerate d orbitals Fe's Mössbauer splittings were mostly 1.6 to 3 times too large."}, "notes": ["The gradients are those of the magnetic state, whose order, uneven filling of the orbitals or slight distortion can give a site a gradient or an asymmetry that the structure's symmetry forbids.", "The remaining notes are on the crystal's structure and ground state.", "r²SCAN can give a metal moments that are too large, or that the real one lacks, and can choose the wrong order."], "caution": "Some of these results are doubtful; see the notes after them.", "structure": {"cell": {"a": 6.244, "c": 5.653}, "sites": [["Ni", "4c", 0, 0.5, 0], ["Pd", "2a", 0, 0, 0], ["Pd", "8f", 0.25, 0.25, 0.25], ["Cu", "2b", 0, 0, 0.5]], "relaxed_in": "r²SCAN", "starting_structure": "a calculated one from the Alexandria database"}, "values": {"sites": null}, "ground_state": {"method": "r²SCAN", "program": "dft", "energy_above_hull_meV_per_atom": 93, "magnetic_order": "antiferromagnetic", "kind_of_order_is_decided_in_this_method": false}, "notes_on_the_results": {"notes": ["The gradients are for atoms at rest. Vzz is the tensor's principal value of largest size, in 10²¹ V/m², and η its asymmetry. C_Q is the size of eQVzz/h, for ⁶³Cu, which has spin 3/2 and Q = −220 mb (Stone, IAEA, INDC(NDS)-0833, 2021). A site's number counts its element's sites in the structure's order. None is given as a value, since a gradient at Cu didn't settle.", "The gradient at Cu didn't settle, since its Vzz of about −0.37 changes by 0.17 on a coarser mesh of k-points.", "Vzz at other sites: Ni −5.86, Pd1 −0.21, Pd2 −1.26 to −0.79 (with η = 0.97, so of unsure sign). Vzz at Ni and Pd is unsure, since it changes much with the k-points.", "At another element's site that isn't called unsure, a coarser mesh of k-points may change the gradient by up to a quarter, or by 0.04 × 10²¹ V/m² where it is small.", "The remaining notes are on the crystal's structure and ground state.", "The magnetic order is undecided, since the lowest states are too close to rank with confidence.", "In its magnetic order, a distortion strains the crystal by up to 0.2%, which is averaged out in the structure that is given."]}, "run_times": {"this_property": ["r²SCAN single point with electric field gradients, 2 runs (16 atoms, spin-polarised): 2.6 min (864 k-points) and 6.5 min (384 k-points) on 16 vCPUs."]}}